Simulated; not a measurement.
{"formula": "La6SbS5", "space_group": "C2/m", "property": "Mössbauer parameters", "of": {"nucleus": "121Sb"}, "method": {"name": "r²SCAN+rVV10", "program": "dft", "known_error": "In our tests its isomer shifts missed 16 measured ones by 0.5 mm/s on average, and its quadrupole couplings missed 83 measured ones of various elements, three of them Sb's, by 10% in the median."}, "notes": ["The parameters are for atoms at rest. Velocities are for the γ ray of 37.13 keV. The coupling is eQVzz, for the ground level's tabulated quadrupole moment Q of −543 mb (Stone, IAEA, INDC(NDS)-0833, 2021).", "The isomer shift is against InSb, from the density at the nucleus by a straight line that is fitted to the measured shifts of 16 sites. In our tests that line put InSb itself at +0.47 mm/s, and not at zero. How well it ranks similar crystals hasn't been tested.", "Spin–orbit coupling is left out, which can move the gradients at and beside Sb. In our tests it moved some heavy elements' by next to nothing, and Bi's in Bi₂Se₃ by over half."], "caution": "Some of these results are doubtful; see the notes after them.", "structure": {"cell": {"a": 7.328, "b": 12.711, "c": 7.332, "beta": 109.62}, "sites": [["La", "4i", 0.2607, 0, 0.7404], ["La", "8j", 0.2393, 0.3262, 0.7385], ["Sb", "2a", 0, 0, 0], ["S", "2d", 0, 0.5, 0.5], ["S", "4g", 0, 0.3325, 0], ["S", "4h", 0, 0.1607, 0.5]], "relaxed_in": "r²SCAN+rVV10", "starting_structure": "a calculated one from the Alexandria database"}, "values": {"sites": {"Sb": {"isomer_shift_mm_per_s": 1.16, "quadrupole_coupling_mm_per_s": 0.25, "Vzz_1e21_V_per_m2": -0.57, "asymmetry": 0.27, "Vzz_axis": "along c"}}}, "ground_state": {"method": "r²SCAN+rVV10", "program": "dft", "energy_above_hull_meV_per_atom": 34, "magnetic_order": "none"}, "notes_on_the_results": {"notes": ["At Sb, a coarser mesh of k-points changes the quadrupole coupling by 0.04 mm/s.", "By Löwdin's projections, Sb's valence shell holds 1.47 s and 3.85 p electrons, of which the p orbital along the axis of Vzz holds 1.28 electrons, and the two across it 1.28 each on average. These counts move charge from anions to cations, so they compare only between sites with like neighbours, and to about 0.03 electron. In our tests an imbalance of under 0.2 electron followed the gradient poorly. In a few test crystals an s electron was worth about −19 mm/s of shift, and a p electron +1."]}, "run_times": {"this_property": ["r²SCAN+rVV10 single point with electric field gradients, 2 runs (12 atoms): 23 s (288 k-points) and 27 s (576 k-points) on 16 vCPUs (AMD EPYC).", "r²SCAN+rVV10 single point (12 atoms, 288 k-points): 25 s on 16 vCPUs (AMD EPYC).", "Together these used 20 vCPU-minutes."]}}